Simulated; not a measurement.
{"formula": "HfSi2", "space_group": "Fddd", "property": "plasma frequency and Fermi velocity", "method": {"name": "r²SCAN", "program": "The DFT code and BoltzTraP2 26.3.1", "known_error": "In our tests on 28 metals, its plasma frequencies missed the measured ones by 13% in the median and were mostly too high, most of all in the magnets Fe and FeSn, at 1.7 and 2.6 times the measured."}, "notes": ["BoltzTraP2 interpolated the bands from 832 irreducible k-points. The sums over the Fermi surface are at 300 K, without spin–orbit coupling. The plasma frequency is Drude's, unscreened. All electrons are taken to have one mean free path λ, which isn't calculated. Correlations that make electrons heavier are left out."], "caution": "The crystal's structure or ground state is in some doubt; see the notes after the results.", "structure": {"origin_choice": 2, "cell": {"a": 5.033, "b": 8.605, "c": 8.859}, "sites": [["Hf", "8a", 0.125, 0.125, 0.125], ["Si", "16f", 0.125, 0.4702, 0.125]], "relaxed_in": "r²SCAN", "starting_structure": "a calculated one from the Alexandria database"}, "values": {"plasma_frequency_eV": 5.9, "rms_fermi_velocity_1e5_m_per_s": 8.57, "resistivity_times_mean_free_path_1e-16_ohm_m2": 12.6, "lowest_plasma_frequency_eV": 5.56, "highest_plasma_frequency_eV": 6.19, "resistivity_times_mean_free_path_along_best_axis_1e-16_ohm_m2": 10.9, "resistivity_times_mean_free_path_along_worst_axis_1e-16_ohm_m2": 14.5}, "measured": ["Measured on HfSi2 (Cmcm): plasma energy 1.5 eV (Drude parameters from optical data collated by Nava et al.)."], "ground_state": {"method": "r²SCAN", "program": "dft", "energy_above_hull_meV_per_atom": 88, "magnetic_order": "none"}, "notes_on_the_results": {"notes": ["The plasma frequency is 6.19 eV along a, 5.94 along b and 5.56 along c, with a root mean square of 5.90. On their own k-mesh, these sums have 0.29 states per eV and atom at the Fermi level.", "The resistivity times λ is 10.9 × 10⁻¹⁶ Ω m² along a, 12.8 along b and 14.5 along c, with a harmonic mean of 12.6.", "The remaining notes are on the crystal's structure and ground state.", "Another structure of this formula, a measured one (COD 1538646) in space group Cmcm, lies 78 meV per atom below the crystal."]}, "run_times": {"this_property": ["r²SCAN single point with band energies (6 atoms, 8×8×8 k-mesh, bands at 136 k-points): 12 s on 4 vCPUs (AMD EPYC).", "r²SCAN single point with band energies, 4 runs (6 atoms, 8×8×8 k-mesh): from 5 s (bands at 320 k-points) to 17 s (bands at 832 k-points) on 16 vCPUs (AMD EPYC), summing to 45 s.", "BoltzTraP2, band interpolation and Boltzmann transport, 3 runs (6 atoms, 4 bands): from 8 s (136 irreducible k-points) to 12 s (832 irreducible k-points) on 4 vCPUs (Intel Xeon), summing to 30 s.", "Together these used 15 vCPU-minutes."]}}